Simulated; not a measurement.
{"property": "XPS core-level shifts at a defect", "host": "rutile GeO₂", "formula": "GeO2", "space_group": "P4_2/mnm", "defect": "Ta on a site of Ge", "symbol": "Ta_Ge(+1)", "charge": 1, "series": ["Core-level shifts of the host's atoms around a guest on a site of Ge in rutile GeO₂"], "method": "Every value is calculated by DFT, and not measured, in the plane-wave PAW program VASP 6.6.1. The cell has 144 sites, on a lattice from r²SCAN in our DFT code, with one mean-value k-point, a cutoff of 410 eV, a finer grid for the density than usual and the PAW files Ge_d_GW, O and Ta_pv. The start is the lowest state of this charge in an earlier search of many sites, shapes and spins, in r²SCAN and HSE06. Its relaxation is in the meta-GGA r²SCAN, as a closed shell. That state's bonds, charges and core levels are used to choose at most three atoms, within 5.5 Å of the defect. On that structure, r²SCAN, the screened hybrid HSE06 and the GGA PBEsol give each one's binding energy as the difference of two total energies (ΔSCF), without and with a whole core hole. Its electron leaves the cell, the valence electrons relax, and the atoms and the other core electrons are held. The hole has no spin, and there is no spin–orbit coupling. Such an energy holds a constant of the PAW file, so only its shift is given, from a reference in the same supercell. Our own code aligns each cell with the perfect one by its far atoms' core levels, and takes out the potential of a charged defect's images, as Kumagai and Oba's point charges (Phys. Rev. B 89, 195205) in the crystal's calculated static permittivity. Bader charges are from critic2, with the smooth valence density summed in the whole density's basins, so they can differ from all-electron ones. The warm-ups start from neutral atoms' density, which in a charged cell draws a harmless warning from VASP's mixer (BRMIX).", "definitions": "A positive shift is to a higher binding energy. It's that between two peaks of one sample, with one Fermi level, in the limit of few defects. A defect that moves the Fermi level also moves all the peaks together, which isn't counted. A charged defect's own potential is counted, with no screening by free carriers or by a nearby defect of the other sign. The initial-state part is from the Kohn–Sham core level in the ground state, and the screening part is the rest, which is negative where the electrons screen the hole better than at the reference. The final state is the one that an SCF with a closed shell reached, and there are no satellites, widths or intensities. Few atoms lie beside a dilute defect, so a shift doesn't show that its peak could be seen. A small v is a vacancy.", "lab_check": "This method missed its lab check, whose mark was a mean miss of 25%. On 36 shifts of a host's atom with one or two known bonds changed, r²SCAN's mean miss was 0.63 eV, or 56% of the measured shifts' mean size (59% in HSE06 and 52% in PBEsol). Of the 34 that were measured at 0.3 eV or more, it gave 33 the right sign and 1 almost no shift, but it gave the smaller shift of Si–H in silicon the wrong sign. All are lines of O, C, Si, Ge or As, so no metal's line was checked, and none was measured at a lone defect in a bulk crystal. They are of the same bond at a surface, at an interface or in a film, where its strain, screening and charge differ. Our shift was too large in 13 of the 14 where our defect was charged (mostly O–H), and too small in 15 of the 22 where it was neutral. On 6 shifts between two forms of a guest, mostly in heavily doped or implanted samples, r²SCAN's mean miss was 2.55 eV (89%), with every sign right. Most of that miss is from two shifts in SiO₂ between forms of opposite charge, which it made about 2.5 times too large.", "known_error": "In our tests in r²SCAN, a cell about twice as large moved 35 shifts at 16 charged defects by a mean 0.02 eV (1.5% of their mean size) and at most 0.08, and 12 shifts at 6 neutral ones by a mean 0.04 eV (6%) and at most 0.15, at a deep defect in silicon. A cutoff of 600 eV with harder PAW files for the light elements moved 20 shifts by a mean 0.01 eV (0.7%). Like atoms' core levels in the perfect cells differ by up to 0.04 eV, and mostly by under 0.01, so a shift of under 0.1 eV means little. Searching 47 defects again, with three times the random moves, found a state that was over 0.1 eV lower at 5 of their 154 stable charges (3%), all in oxides.", "notes": ["Ta's own line isn't given, as this defect is the reference for Ta's other forms in this crystal."], "lines": [{"line": "O 1s", "atom": "O7", "which": "the O whose bonds the defect changes most, or one of several such, which is on or near a site of its own, 2.0 Å from the nearest part of the defect", "neighbours_in_r²SCAN": "2 Ge at 1.89 Å and 1 Ta at 1.97 Å", "Bader_charge_in_r²SCAN_e": -1.27, "against": "the line of O in the perfect crystal", "shift_eV": {"r²SCAN": 0.54, "HSE06": 0.57, "PBEsol": 0.51}, "agreement_between_methods": "The three methods agree on the sign. They span 0.06 eV, or 11% of their mean size.", "parts_in_r²SCAN_eV": {"initial_state": 0.63, "screening": -0.09}, "alignment_and_images_included_in_r²SCAN_eV": 0.32, "reference_sites_in_r²SCAN": [{"neighbours": "3 Ge at 1.88 to 1.91 Å", "Bader_charge_e": -1.29}]}, {"line": "Ge 2p", "atom": "Ge8", "which": "of the Ge at and around the defect, the one with the largest initial-state shift, which is on or near a site of its own, 2.9 Å from the nearest part of the defect", "neighbours_in_r²SCAN": "6 O at 1.85 to 1.91 Å", "Bader_charge_in_r²SCAN_e": 2.59, "against": "the line of Ge in the perfect crystal", "shift_eV": {"r²SCAN": 0.41, "HSE06": 0.41, "PBEsol": 0.39}, "agreement_between_methods": "The three methods agree on the sign. They span 0.02 eV, or 5% of their mean size.", "parts_in_r²SCAN_eV": {"initial_state": 0.43, "screening": -0.02}, "alignment_and_images_included_in_r²SCAN_eV": 0.3, "reference_sites_in_r²SCAN": [{"neighbours": "6 O at 1.88 to 1.91 Å", "Bader_charge_e": 2.58}]}], "structure_in_r²SCAN": {"shape": "One Ta lies on a 6-fold site of Ge, with 6 O at 1.96 to 1.97 Å.", "largest_force_eV_per_Å": 0.01, "triplet_above_the_closed_shell_at_this_structure_and_k_point_eV": 3.31, "nearest_and_most_shifted_atoms": {"columns": "atom, x, y and z (Å from the defect's middle), Bader charge (e), and initial-state shift (eV; Ge 2p and O 1s) from its own site in the perfect crystal, or for one of the defect's own atoms from its reference", "rows": ["Ta1 0.000 0.000 0.000 +3.00 –", "O2 -0.882 -0.881 1.509 -1.26 +0.57", "O3 0.881 0.881 1.510 -1.26 +0.57", "O4 0.881 0.881 -1.510 -1.26 +0.57", "O5 -0.881 -0.881 -1.509 -1.26 +0.57", "O6 1.392 -1.392 0.000 -1.27 +0.63", "O7 -1.392 1.392 0.000 -1.27 +0.63", "Ge8 0.000 0.000 2.947 +2.59 +0.43", "Ge9 0.000 0.000 -2.947 +2.59 +0.43", "O10 3.043 1.339 0.000 -1.29 +0.33", "O11 1.340 3.043 0.000 -1.29 +0.33", "O12 -1.340 -3.044 0.000 -1.29 +0.33", "O13 -3.044 -1.340 0.000 -1.29 +0.33", "O14 1.346 -1.347 2.869 -1.29 +0.30", "O15 -1.347 1.346 2.870 -1.29 +0.30", "O16 -1.347 1.346 -2.870 -1.29 +0.30"]}, "primitive_cell_Å": ["0.0000 0.0000 2.8701", "4.4116 0.0000 0.0000", "0.0000 4.4116 0.0000"], "supercell_matrix": [[3, 0, 2], [-3, 2, 0], [-3, 0, 2]], "nearest_image_Å": 12.3}, "run_times": ["r²SCAN relaxation in VASP, with core levels and a triplet's single point (144 atoms): 1,043 s on 16 vCPUs (AMD EPYC).", "r²SCAN relaxation of the perfect cell in VASP, with core levels (144 atoms): 446 s on 16 vCPUs (AMD EPYC).", "r²SCAN single point in VASP, and its Bader charges in critic2, 2 runs (144 atoms): 471 to 496 s each on 16 vCPUs (AMD EPYC).", "r²SCAN single points without a core hole and with each, in VASP, from a semilocal warm-up, 3 runs (144 atoms): 334 to 769 s each on 16 vCPUs (Intel Xeon).", "HSE06 single point without a core hole, in VASP, from a semilocal warm-up, 2 runs (144 atoms): 1,234 to 1,291 s each on 16 vCPUs (AMD EPYC).", "HSE06 single point with a core hole, in VASP, from a semilocal warm-up, 4 runs (144 atoms): 765 to 1,474 s each on 16 vCPUs (AMD EPYC, Intel Xeon).", "PBEsol single points without a core hole and with each, in VASP, from a semilocal warm-up, 3 runs (144 atoms): 226 to 552 s each on 16 vCPUs (AMD EPYC).", "PBEsol single point without a core hole, in VASP, from a semilocal warm-up (144 atoms): 263 s on 16 vCPUs (AMD EPYC)."]}